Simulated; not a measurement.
{"formula": "Sc2W3O12", "space_group": "Pbcn", "property": "point defect", "of": {"defect": "Sc on W's site", "site": ["W", "8d", 0.1444, 0.3959, 0.3809]}, "method": {"name": "DD-RSH-CAM supercell at one k-point, with the atoms held where r²SCAN left them after a search in PBEsol, and corrected for its size", "program": "VASP 6.6.1, with our DFT code for the band gap and the permittivities, and pydefect 0.10.1 for the correction", "known_error": "This sort of defect wasn't checked systematically, but donors' levels deeper than 0.1 eV were 0.4 eV from measured ones on average, and anion vacancies' 0.2 eV."}, "notes": ["Where Sc has a partly filled d or f shell, its levels are less sure, since its structures and spins come from semilocal functionals, and a hybrid too can misplace such a shell.", "The remaining notes are on the crystal's structure and ground state.", "In a wide-gap oxide of Ti, V, Nb, Ta, Mo or W, the gap in r²SCAN is typically 0 to 15% below the measured edge of absorption, by our tests."], "caution": "Some of these results are doubtful; see the notes after them.", "structure": {"cell": {"a": 13.365, "b": 9.621, "c": 9.718}, "sites": [["Sc", "8d", 0.119, 0.2493, 0.0342], ["W", "4c", 0, 0.9755, 0.25], ["W", "8d", 0.1444, 0.3959, 0.3809], ["O", "8d", 0.0275, 0.3216, 0.4247], ["O", "8d", 0.0604, 0.1301, 0.8742], ["O", "8d", 0.0904, 0.0828, 0.1689], ["O", "8d", 0.1397, 0.4219, 0.9081], ["O", "8d", 0.1692, 0.3634, 0.2044], ["O", "8d", 0.2392, 0.3212, 0.4853]], "relaxed_in": "r²SCAN", "starting_structure": "a measured one from the Crystallography Open Database"}, "values": {"host_band_gap_eV": 8.26, "stable_charges": null, "transition_levels": [{"charges": "+3/+2", "above_valence_band_eV": 2.52, "below_conduction_band_eV": 5.74}, {"charges": "+2/+1", "above_valence_band_eV": 3.53, "below_conduction_band_eV": 4.72}, {"charges": "+1/0", "above_valence_band_eV": 4.12, "below_conduction_band_eV": 4.13}, {"charges": "0/-2", "above_valence_band_eV": null, "below_conduction_band_eV": null}, {"charges": "-2/-3", "above_valence_band_eV": 5.23, "below_conduction_band_eV": 3.02}]}, "ground_state": {"method": "r²SCAN", "program": "our DFT code", "energy_above_hull_meV_per_atom": 0, "magnetic_order": "none"}, "notes_on_the_results": {"notes": ["Charges from +3 to −3 were calculated, in a supercell of 68 atoms whose images lie 9.6 Å apart. There, at one mean-value k-point, away from Γ, VASP relaxed 31 defect structures with PBEsol, and then, with r²SCAN, the best at each charge that the defect held. A relaxation stops, often at its first step in the second functional, once it is predicted to gain under 4 meV more in the first or 8 meV in the second, and that gain is counted. One that runs out of steps may have up to 50 meV left. The size correction (after Kumagai and Oba) uses a static permittivity of 7.2 to 7.7 by axis. Of two sites it is on the one that is lowest at a charge of −3, by 0.36 eV in PBEsol. Its other charges were started only there, and on another site its levels may differ.", "VASP then ran DD-RSH-CAM on seven of the defect's structures and on the perfect cell, with the atoms held. Those are the states that were stable in r²SCAN or might become so, with any other spin that lay lowest in PBEsol but that neither of the two could hold, and the hybrid hasn't tested any other charge. The valence-band top is the perfect cell's highest level, moved by r²SCAN's step from its k-point to the true top, and the gap of 8.3 eV is DD-RSH-CAM's by our DFT code. These values leave out spin–orbit coupling, which hardly changes the ground state's gap. DD-RSH-CAM's share of exact exchange falls from 100% at short range to 33% at long range, which is the inverse of the crystal's electronic permittivity, and is half way between at 0.4 Å. Where a band edge is made of d levels whose shell isn't full, DD-RSH-CAM's gap can be far too wide: by 1 to 3 eV in the monoxides from MnO to NiO (Liu et al., 2020, J. Phys.: Condens. Matter 32, 015502). In our tests it is 0.7 eV too wide in TiO₂, whose shell is empty, and in LiCoO₂, whose cobalt has no moment, it is 6.5 eV where HSE06 gives 4.2.", "At a charge of −1 it was run only without spin, between two states that have spin. So a lower state there may have been missed, and the level that skips it isn't settled.", "As the Fermi level rises through the gap, the defect's charge seems to go from +3 to +2, then +1, then 0, then −2, then −3. (+3/+2) lies 2.52 eV above the valence-band top and 5.74 eV below the conduction-band bottom. (+2/+1) lies 3.53 eV above the valence-band top and 4.72 eV below the conduction-band bottom. (+1/0) lies 4.12 eV above the valence-band top and 4.13 eV below the conduction-band bottom. (0/−2) isn't settled, and came out 4.97 eV above the valence-band top and 3.29 eV below the conduction-band bottom. It takes more than one electron at once, but there the charge −1 lies 0.02 eV higher, so near that a negative U isn't shown. (−2/−3) lies 5.23 eV above the valence-band top and 3.02 eV below the conduction-band bottom.", "Counting from the valence-band top, the study from r²SCAN's energies, in HSE06's gap of 5.7 eV, has (+3/+2) at 0.54 eV; (+2/+1) at 2.08 eV; (+1/0) at 2.15 eV; (0/−1) at 3.05 eV; (−1/−3) at 3.23 eV. That puts (+3/+2) 5.20 eV, (+2/+1) 3.67 eV, (+1/0) 3.60 eV, (0/−1) 2.70 eV and (−1/−3) 2.52 eV below HSE06's conduction-band bottom.", "At a charge of −3, it has 4 O at 1.97 Å, where W had 4 O at 1.77 Å. At a charge of −2, with one unpaired electron and 80% of the atoms' spin on one O, it has 4 O at 1.94 to 1.99 Å, where W had 4 O at 1.77 Å. At a charge of 0, with one unpaired electron and 94% of the atoms' spin on two O, it has 5 O at 1.84 to 2.20 Å, where W had 4 O at 1.77 Å, and lies 1.8 Å off the site, and one O atom has moved 2.7 Å off its site, and two O have formed a bond of 1.38 Å. At a charge of +1, it has 3 O at 1.80 to 2.11 Å, where W had 4 O at 1.77 Å (of which 1 O is now 2.39 Å away), and lies 1.9 Å off the site, and one O atom has moved 2.1 Å off its site, and two O have formed a bond of 1.44 Å. At a charge of +2, with one unpaired electron and 82% of the atoms' spin on two O, it has 1 O at 1.77 Å, where W had 4 O at 1.77 Å (of which 3 O are now 2.19 to 2.72 Å away), and lies 2.0 Å off the site, and one O atom has moved 2.4 Å off its site, and two O have formed a bond of 1.35 Å.", "At a charge of −2, DD-RSH-CAM leaves a force of 2.9 eV/Å, net of any in the perfect cell, on an atom, so that state might gain up to some tenths of an eV by relaxing.", "At a charge of +2 it has moved so far that it is really an interstitial beside a vacancy. This Sc has no valence electron left to give once the defect's charge is −3, so at +1 the further holes are on the host's atoms. Only the nearest neighbours are listed, so longer bonds may be left out.", "In r²SCAN another spin lay about as low at a charge of +1. The hybrid may not have been run with that spin, so such a charge may be more stable than it seems here.", "In the study in r²SCAN, the last hole at a charge of +3 is bound hardly more deeply, if at all, than one that traps itself in the perfect crystal, which gains 0.59 eV with its self-interaction avoided. So it may belong or pass to the host, and that charge may not be stable."]}, "run_times": {"this_property": ["Our DFT code, r²SCAN DFPT permittivity and Born charges with their ground state (68 atoms, 8 k-points, further k-points of its own for the field's response): 2.1 min on 16 vCPUs (AMD EPYC).", "Our DFT code, RPA@r²SCAN dielectric matrix at one q-point with its ground state (68 atoms, 1 k-point, 5,212 empty bands, 100 eV screening cutoff): 11 min on 16 vCPUs (AMD EPYC).", "Our DFT code, DD-RSH-CAM single point (68 atoms, 4 k-points): 5.3 min on 32 vCPUs (AMD EPYC).", "Our DFT code, DD-RSH-CAM's screened stand-in single point with band energies (68 atoms, 4 k-points, bands at 3 k-points): 11 min on 32 vCPUs (AMD EPYC).", "Our DFT code, r²SCAN single point (68 atoms, 8 k-points): 11 s on 16 vCPUs (AMD EPYC).", "Our DFT code, HSE06 single point with band energies (68 atoms, 4 k-points, bands at 3 k-points): 7.9 min on 32 vCPUs (Intel Xeon).", "Our DFT code, r²SCAN single point with band energies (68 atoms, 3×3×3 k-mesh, bands at 4 k-points): 22 s on 16 vCPUs (AMD EPYC).", "Our DFT code, r²SCAN DFPT Γ-point phonons, permittivity and Born charges with their ground state (68 atoms, 8 k-points, further k-points of its own for the field's response): 5.4 min on 16 vCPUs (AMD EPYC).", "pydefect, finite-size charge corrections, 41 runs: 1 to 3 s each on 4 vCPUs, summing to 94 s.", "Its runs, timed or not, include those on the perfect crystal, and the semilocal search for the defect's structures."]}}